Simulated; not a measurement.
{"formula": "RbDyZnTe3", "space_group": "Cmcm", "property": "effective masses", "method": {"name": "r²SCAN+rVV10 without spin–orbit coupling or phonons, as the bare bands' conductivity masses, averaged over each edge's carriers at 300 K", "program": "Our DFT code and BoltzTraP2 26.3.1", "known_error": "We have no test with 4f electrons in the core, and in our tests against HSE06 with spin–orbit coupling, r²SCAN's mean masses were 8% off for the electrons of 12 semiconductors and 13% off for the holes of nine, which were mostly too light."}, "notes": ["A carrier's mass is the harmonic mean over directions.", "The distance to the next band is the least at one k-point, among the states within 0.1 eV of the edge.", "Spin–orbit coupling on its heavy atoms can change the masses markedly.", "Real 4f levels, which are left out, can lie within the gap, and then take the place of a band edge.", "The remaining notes are on the crystal's structure and ground state.", "Dy is calculated as trivalent, with its 4f electrons held in the core, so their moment and levels are left out. Its PAW file is pslibrary's, regenerated with an added f projector that was set by agreement with VASP.", "The gap in r²SCAN+rVV10 is typically 20 to 30% too narrow, by our tests.", "With spin–orbit coupling a gap in r²SCAN+rVV10 is usually too narrow, so it needn't be nearer the real one than the gap without.", "The ground state's values with spin–orbit coupling are our DFT code's without it, plus the changes that VASP finds in r²SCAN, since our DFT code can't add it with our PAW files that hold 4f electrons in the core."], "caution": "The crystal's structure or ground state is in some doubt; see the notes after the results.", "values": {"electron_mass_mₑ": 0.51, "electron_masses_by_direction_mₑ": {"along a": 0.22, "along c": 1.1, "along b": 2.5}, "electron_density_of_states_mass_mₑ": 1.1, "effective_density_of_conduction_states_at_300_K_per_cm3": 2.7e+19, "conduction_bottom_at": "Γ", "distance_to_the_next_conduction_band_eV": 0.23, "hole_mass_mₑ": 0.44, "hole_masses_by_direction_mₑ": {"along a": 0.18, "along c": 1.5, "along b": 1.9}, "hole_density_of_states_mass_mₑ": 0.72, "effective_density_of_valence_states_at_300_K_per_cm3": 1.5e+19, "valence_top_at": "Γ", "distance_to_the_next_valence_band_eV": 0.11}, "structure": {"cell": {"a": 4.369, "b": 15.958, "c": 11.58}, "sites": [["Rb", "4c", 0, 0.2525, 0.25], ["Dy", "4a", 0, 0, 0], ["Zn", "4c", 0, 0.5389, 0.25], ["Te", "4c", 0, 0.9357, 0.25], ["Te", "8f", 0, 0.3716, 0.5591]], "relaxed_in": "r²SCAN+rVV10", "starting_structure": "a calculated one from the Open Quantum Materials Database"}, "ground_state": {"method": "r²SCAN+rVV10", "program": "our DFT code", "energy_above_hull_meV_per_atom": 0, "magnetic_order_without_4f_moments": "none"}, "notes_on_the_results": {"notes": ["The remaining notes are on the crystal's structure and ground state.", "The ground state's band edges weren't searched for again with spin–orbit coupling, so its gap with that may be too wide."]}, "run_times": {"this_property": ["Our DFT code, r²SCAN+rVV10 single point with band energies, 6 runs (12 atoms, 24 k-points): from 8 s (bands at 34 k-points) to 26 s (bands at 254 k-points) on 16 vCPUs (AMD EPYC), summing to 1.9 min.", "BoltzTraP2, band interpolation and Boltzmann transport (12 atoms, 6 bands, 635 irreducible k-points): 11 s on 4 vCPUs (Intel Xeon).", "Together these used 32 vCPU-minutes."]}}